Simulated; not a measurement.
{"formula": "Co5Zn3", "space_group": "Cmmm", "property": "Bader charges", "method": {"name": "r²SCAN, with Bader's analysis of the density", "program": "our DFT code", "known_error": "In our tests on over 100 crystals, our DFT code's and VASP's mean charges of an element differed by 0.01 e in the median, and by about 0.3 e at most, in perchlorates, where our DFT code's match a calculation with all the electrons."}, "notes": ["Sites are numbered by element in the order of the structure's list, and are given only where an element's atoms differ by 0.05 e or more.", "A Bader charge is not an oxidation state: in a salt it's usually smaller, and in an alloy it also counts how the atoms share the space.", "Our own script averages the atoms' charges, and gives any maximum of the density on a bond between two like atoms of a non-metal or metalloid to those atoms.", "Electrons between the atoms, as in an electride, count as an atom's unless the density has a maximum there.", "The remaining notes are on the crystal's structure and ground state.", "r²SCAN puts the magnetic metals Cr, Fe and Co too low in energy beside many of their compounds, so one that has been made can seem unstable, most of all where that element is among its competing phases.", "r²SCAN can give a metal moments that are too large, or that the real one lacks, and can choose the wrong order."], "values": {"mean_charges_e": {"Co": -0.04, "Zn": 0.06}, "charges_of_unlike_sites_e": {"Zn1": 0.13, "Zn2": 0.03}, "mean_basin_volumes_Å3": {"Co": 11.8, "Zn": 11.7}}, "structure": {"cell": {"a": 7.472, "b": 6.98, "c": 3.61}, "sites": [["Co", "2a", 0, 0, 0], ["Co", "4e", 0.25, 0.25, 0], ["Co", "4h", 0.2432, 0, 0.5], ["Zn", "2b", 0.5, 0, 0], ["Zn", "4j", 0, 0.2476, 0.5]], "relaxed_in": "r²SCAN", "starting_structure": "a calculated one from the Alexandria database"}, "ground_state": {"method": "r²SCAN", "program": "our DFT code", "energy_above_hull_meV_per_atom": 89, "magnetic_order": "ferromagnetic"}, "notes_on_the_results": {"notes": ["The remaining notes are on the crystal's structure and ground state.", "The search of magnetic orders also led to another form, with space group Cmmm and 11.78 Å³ per atom, which is 18 meV per atom lower, and which the energy above the hull doesn't count."]}, "run_times": {"this_property": ["Our DFT code, r²SCAN single point with Bader charges (8 atoms, 882 k-points, spin-polarised): 60 s on 16 vCPUs (AMD EPYC)."]}}